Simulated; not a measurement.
{"formula": "NiRh2Cu6", "space_group": "P-1", "property": "magnetic moments under pressure", "method": {"name": "r²SCAN, from cells of slightly less and more volume with the shape and atoms relaxed, at 0 K", "program": "dft", "known_error": "In our tests of r²SCAN on three strongly magnetic metals, the net moment's fall with pressure was within 12% of the measured one in two of them, but three times too small in YFe₂, and in 29 crystals whose d ln m/d ln V was 1 or more, another meta-GGA found no magnetic order in half, and typically differed by a factor of two in the rest."}, "caution": "The crystal's structure or ground state is in some doubt; see the notes after the results.", "values": {"log_moment_slope_with_log_volume": 3.32, "hydrostatic_bulk_modulus_GPa": 189}, "structure": {"cell": {"a": 4.436, "b": 4.469, "c": 5.713, "alpha": 82.94, "beta": 75.37, "gamma": 80}, "sites": [["Ni", "1a", 0, 0, 0], ["Rh", "2i", 0.1043, 0.2235, 0.5583], ["Cu", "2i", 0.222, 0.4446, 0.1024], ["Cu", "2i", 0.3409, 0.6658, 0.6726], ["Cu", "2i", 0.4498, 0.8902, 0.2145]], "relaxed_in": "r²SCAN", "starting_structure": "a calculated one from the Alexandria database"}, "ground_state": {"method": "r²SCAN", "program": "dft", "energy_above_hull_meV_per_atom": 36, "magnetic_order": "antiferromagnetic"}, "notes_on_the_results": {"notes": ["With 2% less and more volume (steps of 0.02 in ln V), and the shape and atoms relaxed, in the same magnetic order, the pressure changes by +3.96 and −3.58 GPa, which is a bulk modulus of 189 GPa. Each 1% of volume changes a by 0.35%, b by 0.32% and c by 0.33%, and the angles too.", "The integral of the spin density's size, which is 0.09 μB per atom, changes by −6.74% when squeezed and by +6.52% when stretched, so d ln m/d ln V is 3.32.", "The remaining notes are on the crystal's structure and ground state.", "DFT often gives a metal weak moments that the real one lacks, so this one's may not be real."]}, "run_times": {"this_property": ["r²SCAN relaxation in a fixed cell, 9 runs (18 atoms, 440 k-points, spin-polarised): from 1.9 min (1 step) to 4.5 min (3 steps) on 16 vCPUs (Intel Xeon), summing to 27 min."]}}